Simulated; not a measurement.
{"formula": "YMgRh", "space_group": "Pnma", "property": "orbital make-up of the electronic states", "method": {"name": "r²SCAN, with Löwdin's projections of the states", "program": "our DFT code", "known_error": "In our tests on 61 crystals, our DFT code and VASP agreed within 0.05 eV on a centre and 1 point on a share nine times in ten, but another choice of orbitals often changes a share by 10 to 60% of itself, and typically moves a centre by 0.1 eV, or by 0.3 for an early metal's d and 0.7 for a metal's p."}, "notes": ["Our DFT code projects the states on free atoms' orbitals, made orthogonal by Löwdin's method, and our own script averages over energy, so counts and shares are approximate.", "A shell's centre is the mean energy of the middle 80% of its filled states, over all its element's atoms, and its marks are the means around their 10% and 90% points. Its count includes its share of the bonds, so a formally empty shell has one too.", "Energies are from the Fermi level, and states are counted down to −12 eV, or −17 for Y 4d. A shell may have gaps between its marks, so its centre is a mean and needn't be a level. Weight in a distant band can pull a mark far out, and the centre too.", "Densities of states are of both spins, and are converged to about 5%, except beside narrow peaks and in dips. Those at the Fermi level are averaged over about 0.1 eV, so beside a steep edge they take in its tail.", "The d shell of Y is wide enough to take in part of the neighbours' states, so its weight in the filled states and at the Fermi level can be too high."], "caution": "Some of these results are doubtful; see the notes after them.", "structure": {"cell": {"a": 7.057, "b": 4.094, "c": 8.539}, "sites": [["Y", "4c", 0.0362, 0.25, 0.176], ["Mg", "4c", 0.1362, 0.25, 0.5574], ["Rh", "4c", 0.252, 0.25, 0.8689]], "relaxed_in": "r²SCAN", "starting_structure": "a calculated one from the Alexandria database"}, "values": {"filled_shells": {"Y 4d": {"electrons_per_atom": 2.1, "centre_eV": -2.25, "lower_mark_eV": -3.7, "upper_mark_eV": -0.5}, "Rh 4d": {"electrons_per_atom": 8.7, "centre_eV": -2.34, "lower_mark_eV": -3.2, "upper_mark_eV": -1.6}}, "states_at_the_fermi_level_per_eV_per_atom": 0.49, "mean_states_per_eV_per_atom_in_ranges_from_the_fermi_level": {"−1.5 to 0 eV": 0.43, "−0.3 to 0 eV": 0.44, "0 to 0.3 eV": 0.59, "0 to 1.5 eV": 0.72}, "shares_at_the_fermi_level_percent": {"Y 4d": 43, "Rh 4d": 17, "the rest": 40}, "states_at_the_fermi_level_per_eV_per_atom_of_its_element": {"Y 4d": 0.63, "Rh 4d": 0.25}}, "ground_state": {"method": "r²SCAN", "program": "our DFT code", "energy_above_hull_meV_per_atom": 0, "magnetic_order": "none"}, "notes_on_the_results": {"notes": ["Within 1.5 eV of the Fermi level the density of states, per eV and atom and averaged over about 0.1 eV, is highest (1.09) at +1.25 eV. Within 1.5 eV of the Fermi level it is lowest (0.30) at −0.35 eV.", "The rest of the states lies in shells that aren't named, such as most elements' outer s, or in no orbital, as between the atoms. At the Fermi level it is so large that the named shells are a poor description. Most metals' empty p shells aren't projected on, so their neighbours' counts and shares take in part of that weight.", "The remaining notes are on the crystal's structure and ground state.", "Learned potentials relaxed some other structures of this formula and put them higher, and DFT didn't calculate them, so one may still be lower."]}, "run_times": {"this_property": ["Our DFT code, r²SCAN single point with density of states (12 atoms, 180 k-points, 1,280-point k-mesh for the density of states): 36 s on 16 vCPUs (AMD EPYC)."]}}